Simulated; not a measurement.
{"formula": "ThTa2O7", "space_group": "C2/m", "property": "large polarons", "method": {"name": "r²SCAN, by Fröhlich's model and Feynman's solution of it, from the band masses, the Born charges and the vibrations at Γ", "program": "dft", "known_error": "In our tests on six simple semiconductors and halides, the electrons' coupling lay within 20% of the value that follows from measurements in five (listed by Devreese, arXiv:cond-mat/0004497) and was half of it in CuCl (whose measured phonon we took from memory), and holes, edges of d or f bands and compounds of Pb, Bi or Po weren't tested."}, "notes": ["Spin–orbit coupling is left out. Where an edge is made of the levels of Th or Ta, other than s levels, it can change that carrier's mass severalfold, and the other values change with the mass.", "Masses are in electron masses, at the polar phonons' energy from each band edge, and α is the Fröhlich coupling. The model leaves out short-range forces, which can trap a carrier whatever its α.", "Here k is in the reciprocal vectors of the cell that is given.", "The remaining notes are on the crystal's structure and ground state.", "In a wide-gap oxide of Ti, V, Nb, Ta, Mo or W, the gap in r²SCAN is typically 0 to 15% below the measured edge of absorption, by our tests."], "values": {"electron_frohlich_coupling": 2.66, "electron_polaron_binding_meV": 203, "electron_polaron_mass_m_e": 2.3, "hole_frohlich_coupling": null, "hole_polaron_binding_meV": null, "hole_polaron_mass_m_e": null, "mean_longitudinal_polar_phonon_meV": 75}, "structure": {"cell": {"a": 15.49, "b": 3.887, "c": 8.354, "beta": 96.01}, "sites": [["Th", "4i", 0.1877, 0, 0.1671], ["Ta", "4i", 0.3918, 0, 0.5198], ["Ta", "4i", 0.4289, 0, 0.1334], ["O", "4i", 0.0855, 0, 0.8891], ["O", "4i", 0.1069, 0, 0.4347], ["O", "4i", 0.3032, 0, 0.6651], ["O", "4i", 0.3051, 0, 0.0027], ["O", "4i", 0.3326, 0, 0.3073], ["O", "4i", 0.4435, 0, 0.8916], ["O", "4i", 0.4875, 0, 0.3587]], "relaxed_in": "r²SCAN", "starting_structure": "a calculated one from the Materials Project"}, "ground_state": {"method": "r²SCAN", "program": "dft", "energy_above_hull_meV_per_atom": 0, "magnetic_order": "none"}, "notes_on_the_results": {"notes": ["ε∞ is 4.97 and ε₀ is 30.1, and 1/ε∞ − 1/ε₀, as a mean over directions, is 0.166. The longitudinal polar modes that screen most lie between 45 and 101 meV.", "Electrons, at the zone-boundary point k = (1, 0, 0): the conductivity mass is 0.92, and α uses ⟨√m⟩² = 1.3. Summed over the polar modes, α is 2.66, and with a mean phonon of 73 meV the length √(ħ/2mω) is 6.2 Å. The polaron is bound by 203 meV, and its mass is 2.3. With the band's anisotropy, the coupling is taken to add to the polaron's mass as α = 3.92 would in a round band. By direction and band, the masses run from about 0.39 to 12 or more, so one mass stands for them only roughly.", "Holes, at the zone-boundary point k = (1, 0, 0): the conductivity mass is 1.5, and α uses ⟨√m⟩² = 1.8. Summed over the polar modes, α is 3.06, and with a mean phonon of 76 meV the length √(ħ/2mω) is 5.3 Å. The polaron is bound by 243 meV, and its mass is 3.5. With the band's anisotropy, the coupling is taken to add to the polaron's mass as α = 3.67 would in a round band. By direction and band, the masses run from about 0.81 to 5.7 or more, so one mass stands for them only roughly. So heavy a carrier, with so short a length, may really be a small polaron, which this model doesn't describe. None of these numbers for the holes counts as a value, since in r²SCAN another valley at the zone-boundary point k = (0, 0, 0.5), or a flat stretch of the band, lies within 0.05 eV of their edge, and the model leaves that out."]}, "run_times": {"this_property": ["r²SCAN DFPT Γ-point phonons, permittivity and Born charges with their ground state (20 atoms, 48 k-points, further k-points of its own for the field's response): 9.4 min on 4 vCPUs (AMD EPYC 7R43).", "r²SCAN single point with band energies (20 atoms, 48 k-points, bands at 105 k-points): 17 s on 16 vCPUs (Intel Xeon).", "r²SCAN single point with band energies, 3 runs (20 atoms, 48 k-points, bands at 16 k-points): 22 to 38 s each on 4 vCPUs (Intel Xeon), summing to 83 s.", "Together these used 48 vCPU-minutes."]}}